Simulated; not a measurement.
{"formula": "SrLaAgSe3", "space_group": "Cmcm", "property": "electric field gradients and quadrupole couplings", "method": {"name": "r²SCAN+rVV10", "program": "dft", "known_error": "In our tests on 74 crystals, 83 quadrupole couplings of various elements lay typically 10% from the measured ones, and within 25% four times in five, though small ones can be far off."}, "notes": ["The gradients are for atoms at rest. Vzz is the tensor's principal value of largest size. A coupling is the size of eQVzz/h, for the isotope's tabulated quadrupole moment Q (Stone, IAEA, INDC(NDS)-0833, 2021). A site's number counts its element's sites in the structure's order.", "The remaining notes are on the crystal's structure and ground state.", "r²SCAN+rVV10 puts Cu's and Ag's filled d levels too high, so such a compound's gap is typically 0.6 to 1.1 eV too narrow, and can close."], "structure": {"cell": {"a": 4.274, "b": 13.797, "c": 11.077}, "sites": [["Ag", "4c", 0, 0.4755, 0.25], ["Sr", "4c", 0, 0.7544, 0.25], ["La", "4a", 0, 0, 0], ["Se", "4c", 0, 0.0913, 0.25], ["Se", "8f", 0, 0.355, 0.067]], "relaxed_in": "r²SCAN+rVV10", "starting_structure": "a calculated one from the Alexandria database"}, "values": {"sites": {"Ag": {"Vzz_1e21_V_per_m2": 2.93, "asymmetry": 0.42}, "Sr": {"Vzz_1e21_V_per_m2": -3.13, "asymmetry": 0.32, "isotope": "87Sr", "quadrupole_coupling_size_MHz": 23.1, "highest_NQR_line_MHz": 3.81}, "La": {"Vzz_1e21_V_per_m2": 3.02, "asymmetry": 0.39, "Vzz_axis": "at 71° to its shortest bond (to Se)", "isotope": "139La", "quadrupole_coupling_size_MHz": 15.0, "highest_NQR_line_MHz": 3.17}, "Se1": {"Vzz_1e21_V_per_m2": -10.8, "asymmetry": 0.62}, "Se2": {"Vzz_1e21_V_per_m2": 12.5, "asymmetry": 0.0}}}, "ground_state": {"method": "r²SCAN+rVV10", "program": "dft", "energy_above_hull_meV_per_atom": 19, "magnetic_order": "none"}, "run_times": {"this_property": ["r²SCAN+rVV10 single point with electric field gradients (12 atoms, 144 k-points): 34 s on 4 vCPUs (AMD EPYC)."]}}